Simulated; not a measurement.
{"formula": "Sc6Sb3As2Te", "space_group": "C2/m", "property": "plasma frequency and Fermi velocity", "method": {"name": "r²SCAN", "program": "The DFT code and BoltzTraP2 26.3.1", "known_error": "In our tests on 28 metals, its plasma frequencies missed the measured ones by 13% in the median and were mostly too high, most of all in the magnets Fe and FeSn, at 1.7 and 2.6 times the measured."}, "notes": ["BoltzTraP2 interpolated the bands from 205 irreducible k-points. The sums over the Fermi surface are at 300 K, without spin–orbit coupling. The plasma frequency is Drude's, unscreened. All electrons are taken to have one mean free path λ, which isn't calculated. Correlations that make electrons heavier are left out."], "structure": {"cell": {"a": 17.722, "b": 4.051, "c": 8.155, "beta": 103.49}, "sites": [["Sc", "4i", 0.1725, 0, 0.0729], ["Sc", "4i", 0.1725, 0, 0.6018], ["Sc", "4i", 0.4915, 0, 0.2388], ["Sb", "2a", 0, 0, 0], ["Sb", "4i", 0.3378, 0, 0.6677], ["As", "4i", 0.3318, 0, 0.1654], ["Te", "2c", 0, 0, 0.5]], "relaxed_in": "r²SCAN", "starting_structure": "a calculated one from the Alexandria database"}, "values": {"plasma_frequency_eV": 2.95, "rms_fermi_velocity_1e5_m_per_s": 5.79, "resistivity_times_mean_free_path_1e-16_ohm_m2": 33.9, "lowest_plasma_frequency_eV": 2.54, "highest_plasma_frequency_eV": 3.25, "resistivity_times_mean_free_path_along_best_axis_1e-16_ohm_m2": 28.9, "resistivity_times_mean_free_path_along_worst_axis_1e-16_ohm_m2": 43.7}, "ground_state": {"method": "r²SCAN", "program": "dft", "energy_above_hull_meV_per_atom": 37, "magnetic_order": "none"}, "notes_on_the_results": {"notes": ["The plasma frequency is 3.25 eV along b, 3.02 normal to the ab plane and 2.54 along a, with a root mean square of 2.95. On their own k-mesh, these sums have 0.24 states per eV and atom at the Fermi level.", "The resistivity times λ is 28.9 × 10⁻¹⁶ Ω m² along b, 32.1 at 2° from the normal to the ab plane and 43.7 at 2° from a, with a harmonic mean of 33.9."]}, "run_times": {"this_property": ["r²SCAN single point with band energies, 3 runs (12 atoms, 160 k-points): from 12 s (bands at 85 k-points) to 35 s (bands at 320 k-points) on 16 vCPUs (AMD EPYC), summing to 74 s.", "BoltzTraP2, band interpolation and Boltzmann transport, 2 runs (12 atoms): 3 s (5 bands, 85 irreducible k-points) and 3 s (6 bands, 205 irreducible k-points) on 4 vCPUs (AMD EPYC).", "Together these used 20 vCPU-minutes."]}}